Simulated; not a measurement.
{"formula": "Ti2AlN", "space_group": "R-3m", "property": "plasma frequency and Fermi velocity", "method": {"name": "r²SCAN", "program": "The DFT code and BoltzTraP2 26.3.1", "known_error": "In our tests on 28 metals, its plasma frequencies missed the measured ones by 13% in the median and were mostly too high, most of all in the magnets Fe and FeSn, at 1.7 and 2.6 times the measured."}, "notes": ["BoltzTraP2 interpolated the bands from 438 irreducible k-points. The sums over the Fermi surface are at 300 K, without spin–orbit coupling. The plasma frequency is Drude's, unscreened. All electrons are taken to have one mean free path λ, which isn't calculated. Correlations that make electrons heavier are left out."], "caution": "The crystal's structure or ground state is in some doubt; see the notes after the results.", "values": {"plasma_frequency_eV": 3.7, "rms_fermi_velocity_1e5_m_per_s": 3.99, "resistivity_times_mean_free_path_1e-16_ohm_m2": 15.7, "lowest_plasma_frequency_eV": 3.66, "highest_plasma_frequency_eV": 3.78, "resistivity_times_mean_free_path_along_best_axis_1e-16_ohm_m2": 14.8, "resistivity_times_mean_free_path_along_worst_axis_1e-16_ohm_m2": 16.1}, "structure": {"cell": {"a": 2.973, "c": 20.651}, "sites": [["Ti", "6c", 0, 0, 0.2231], ["Al", "3a", 0, 0, 0], ["N", "3b", 0, 0, 0.5]], "relaxed_in": "r²SCAN", "starting_structure": "a calculated one from the Alexandria database"}, "ground_state": {"method": "r²SCAN", "program": "dft", "energy_above_hull_meV_per_atom": 68, "magnetic_order": "none"}, "notes_on_the_results": {"notes": ["The plasma frequency is 3.66 eV in the ab plane and 3.78 along c, with a root mean square of 3.70.", "The resistivity times λ is 16.1 × 10⁻¹⁶ Ω m² in the ab plane and 14.8 along c, with a harmonic mean of 15.7.", "The remaining notes are on the crystal's structure and ground state.", "The crystal lies 68 meV per atom above another structure of this formula, one from the Materials Project in space group P6_3/mmc."]}, "run_times": {"this_property": ["r²SCAN single point with band energies, 3 runs (4 atoms, 1,024 k-points): from 8 s (bands at 169 k-points) to 10 s (bands at 320 k-points) on 4 vCPUs (AMD EPYC), summing to 27 s.", "BoltzTraP2, band interpolation and Boltzmann transport, 2 runs (4 atoms, 4 bands): 5 s (169 irreducible k-points) and 5 s (438 irreducible k-points) on 4 vCPUs (AMD EPYC).", "Together these used 2.5 vCPU-minutes."]}}